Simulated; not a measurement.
{"series": "Capture at the (+2/+1) level of Ge_Ga in β-Ga₂O₃, alone and with a neighbouring defect", "what_changes": "the neighbour", "about": "These values are gathered from the members' own records, and the series may have further members that aren't given here. A pair of members is compared in the methods that have both. The methods disagree on it if two put it in opposite orders, each by more than any stated margin, and it's otherwise too close to tell if one is within that margin. Signs are counted likewise. A percentage is null where the mean size is within the margin. Agreement between methods doesn't show that they're right.", "quantities": [{"quantity": "the level above the valence band, in eV", "methods_and_checks": ["DFT, in supercells of 120 to 224 sites, with the screened hybrid HSE06, r²SCAN with 1/ε∞ of exact exchange (DD-r²SCAN), the middle-range hybrid HISS and plain r²SCAN. Each has its own band edges and its own curves, along the line between the two charges' minima. A small v is a vacancy. HSE06's levels passed their lab check, missing 55 measured ones, mostly in Si, Ge and GaN, by 0.13 eV on average (10% of the gap), while HISS's and r²SCAN's failed it. HSE06's differences within a host missed by 0.14 eV, nearly their own mean size, its only three in oxides were about 0.4 eV too shallow, and no gate oxide or silicon nitride was checked."], "members": [{"member": "Ge_Ga–v_O", "note": "It lies on site 1 of Ga's 2 kinds (4 O at a mean 1.84 Å in the crystal) and site 1 of O's 3 kinds (3 Ga at a mean 1.91 Å in the crystal). +2 is never the stable charge if another defect of the same atoms counts at +3. Its own record has further notes.", "HSE06": 1.58, "DD-r²SCAN": 2.38, "HISS": 2.29, "r²SCAN": 0.72}, {"member": "C_O–Ge_Ga", "note": "It lies on site 1 of Ga's 2 kinds (4 O at a mean 1.84 Å in the crystal) and site 3 of O's 3 kinds (3 Ga at a mean 1.87 Å in the crystal). +2 is never the stable charge. Its own record has further notes.", "HSE06": 1.32, "DD-r²SCAN": 2.1, "HISS": 1.97, "r²SCAN": 0.54}, {"member": "Ge_Ga–N_O", "note": "It lies on site 1 of Ga's 2 kinds (4 O at a mean 1.84 Å in the crystal) and site 3 of O's 3 kinds (3 Ga at a mean 1.87 Å in the crystal). Its own record has further notes. It's outside the gap in r²SCAN.", "HSE06": 1.07, "DD-r²SCAN": 1.46, "HISS": 1.56, "r²SCAN": -0.01}, {"member": "F_O–Ge_Ga", "note": "It lies on site 1 of Ga's 2 kinds (4 O at a mean 1.84 Å in the crystal) and site 1 of O's 3 kinds (3 Ga at a mean 1.91 Å in the crystal). +1 is never the stable charge. Its own record has further notes.", "HSE06": 3.9, "DD-r²SCAN": 4.62, "HISS": 4.69, "r²SCAN": 2.89}, {"member": "Ge_Ga–S_O", "note": "It lies on site 1 of O's 3 kinds (3 Ga at a mean 1.91 Å in the crystal) and site 2 of Ga's 2 kinds (6 O at a mean 2.00 Å in the crystal). +2 is never the stable charge. Its own record has further notes. It's outside the gap in r²SCAN.", "DD-r²SCAN": 1.23, "r²SCAN": -0.07}, {"member": "Ge_Ga–Ti_Ga", "note": "It lies on site 1 of Ga's 2 kinds (4 O at a mean 1.84 Å in the crystal) and site 2 of Ga's 2 kinds (6 O at a mean 2.00 Å in the crystal). Its own record has further notes.", "HSE06": 3.21, "DD-r²SCAN": 3.68, "HISS": 3.43, "r²SCAN": 2.68}, {"member": "Fe_Ga–Ge_Ga", "note": "It lies on site 1 of Ga's 2 kinds (4 O at a mean 1.84 Å in the crystal) and site 2 of Ga's 2 kinds (6 O at a mean 2.00 Å in the crystal). Its own record has further notes.", "HSE06": 0.37, "HISS": 0.52}, {"member": "Ge_Ga–Zn_Ga", "note": "It lies on site 1 of Ga's 2 kinds (4 O at a mean 1.84 Å in the crystal) and site 1 of Ga's 2 kinds (4 O at a mean 1.84 Å in the crystal). Its own record has further notes. It's outside the gap in r²SCAN.", "DD-r²SCAN": 1.09, "HISS": 0.92}]}, {"quantity": "the mean of the two charges' relaxation energies, in eV", "methods_and_checks": ["DFT, in supercells of 120 to 224 sites, with the screened hybrid HSE06, r²SCAN with 1/ε∞ of exact exchange (DD-r²SCAN), the middle-range hybrid HISS and plain r²SCAN. Each has its own band edges and its own curves, along the line between the two charges' minima. A small v is a vacancy. These missed their lab check: 20 in HSE06, mostly in GaN, were too large by 0.17 eV on average (53% of their mean), as an offset and not a factor, though changes within a host were good to 28%."], "members": [{"member": "Ge_Ga–v_O", "note": "It lies on site 1 of Ga's 2 kinds (4 O at a mean 1.84 Å in the crystal) and site 1 of O's 3 kinds (3 Ga at a mean 1.91 Å in the crystal). +2 is never the stable charge if another defect of the same atoms counts at +3. Its own record has further notes.", "HSE06": 1.27, "DD-r²SCAN": 1.36, "HISS": 1.43, "r²SCAN": 1.11}, {"member": "C_O–Ge_Ga", "note": "It lies on site 1 of Ga's 2 kinds (4 O at a mean 1.84 Å in the crystal) and site 3 of O's 3 kinds (3 Ga at a mean 1.87 Å in the crystal). +2 is never the stable charge. Its own record has further notes. r²SCAN's rests on an extended curve.", "HSE06": 1.33, "DD-r²SCAN": 1.48, "HISS": 1.55, "r²SCAN": 1.18}, {"member": "Ge_Ga–N_O", "note": "It lies on site 1 of Ga's 2 kinds (4 O at a mean 1.84 Å in the crystal) and site 3 of O's 3 kinds (3 Ga at a mean 1.87 Å in the crystal). Its own record has further notes. HSE06's, DD-r²SCAN's, HISS's and r²SCAN's rest on an extended curve. In r²SCAN the relaxation energy of Ge_Ga–N_O(+2) is from a calculated point that the curves leave out, where the carrier has partly spread.", "HSE06": 3.2, "DD-r²SCAN": 3.46, "HISS": 3.81}, {"member": "F_O–Ge_Ga", "note": "It lies on site 1 of Ga's 2 kinds (4 O at a mean 1.84 Å in the crystal) and site 1 of O's 3 kinds (3 Ga at a mean 1.91 Å in the crystal). +1 is never the stable charge. Its own record has further notes. HSE06's, DD-r²SCAN's, HISS's and r²SCAN's rest on an extended curve."}, {"member": "Ge_Ga–S_O", "note": "It lies on site 1 of O's 3 kinds (3 Ga at a mean 1.91 Å in the crystal) and site 2 of Ga's 2 kinds (6 O at a mean 2.00 Å in the crystal). +2 is never the stable charge. Its own record has further notes. r²SCAN's rests on an extended curve.", "HSE06": 1.07, "r²SCAN": 0.77}, {"member": "Ge_Ga–Ti_Ga", "note": "It lies on site 1 of Ga's 2 kinds (4 O at a mean 1.84 Å in the crystal) and site 2 of Ga's 2 kinds (6 O at a mean 2.00 Å in the crystal). Its own record has further notes. r²SCAN's rests on an extended curve.", "HSE06": 1.1, "DD-r²SCAN": 1.18, "HISS": 1.22, "r²SCAN": 0.88}, {"member": "Fe_Ga–Ge_Ga", "note": "It lies on site 1 of Ga's 2 kinds (4 O at a mean 1.84 Å in the crystal) and site 2 of Ga's 2 kinds (6 O at a mean 2.00 Å in the crystal). Its own record has further notes. r²SCAN's rests on an extended curve.", "HSE06": 1.06, "DD-r²SCAN": 1.04, "HISS": 1.17, "r²SCAN": 0.95}, {"member": "Ge_Ga–Zn_Ga", "note": "It lies on site 1 of Ga's 2 kinds (4 O at a mean 1.84 Å in the crystal) and site 1 of Ga's 2 kinds (4 O at a mean 1.84 Å in the crystal). Its own record has further notes. HSE06's and r²SCAN's rest on an extended curve.", "HSE06": 1.09, "DD-r²SCAN": 1.3, "HISS": 1.39}]}, {"quantity": "the classical barrier to capturing an electron, in eV, where the level is in the gap and the curves give one under 2.5", "methods_and_checks": ["DFT, in supercells of 120 to 224 sites, with the screened hybrid HSE06, r²SCAN with 1/ε∞ of exact exchange (DD-r²SCAN), the middle-range hybrid HISS and plain r²SCAN. Each has its own band edges and its own curves, along the line between the two charges' minima. A small v is a vacancy. These missed their lab check: half of 16 in HSE06 were 0.12 to 2.3 eV where the measured activation energy is under 0.09, so a high one doesn't show that the real capture is slow."], "members": [{"member": "Ge_Ga–v_O", "note": "It lies on site 1 of Ga's 2 kinds (4 O at a mean 1.84 Å in the crystal) and site 1 of O's 3 kinds (3 Ga at a mean 1.91 Å in the crystal). +2 is never the stable charge if another defect of the same atoms counts at +3. Its own record has further notes. r²SCAN's rests on an extended curve."}, {"member": "C_O–Ge_Ga", "note": "It lies on site 1 of Ga's 2 kinds (4 O at a mean 1.84 Å in the crystal) and site 3 of O's 3 kinds (3 Ga at a mean 1.87 Å in the crystal). +2 is never the stable charge. Its own record has further notes. r²SCAN's rests on an extended curve."}, {"member": "Ge_Ga–N_O", "note": "It lies on site 1 of Ga's 2 kinds (4 O at a mean 1.84 Å in the crystal) and site 3 of O's 3 kinds (3 Ga at a mean 1.87 Å in the crystal). Its own record has further notes. HSE06's, DD-r²SCAN's and HISS's rest on an extended curve.", "HSE06": 0.09, "DD-r²SCAN": 0.01, "HISS": 0.08}, {"member": "F_O–Ge_Ga", "note": "It lies on site 1 of Ga's 2 kinds (4 O at a mean 1.84 Å in the crystal) and site 1 of O's 3 kinds (3 Ga at a mean 1.91 Å in the crystal). +1 is never the stable charge. Its own record has further notes. HSE06's, DD-r²SCAN's, HISS's and r²SCAN's rest on an extended curve."}, {"member": "Ge_Ga–S_O", "note": "It lies on site 1 of O's 3 kinds (3 Ga at a mean 1.91 Å in the crystal) and site 2 of Ga's 2 kinds (6 O at a mean 2.00 Å in the crystal). +2 is never the stable charge. Its own record has further notes."}, {"member": "Ge_Ga–Ti_Ga", "note": "It lies on site 1 of Ga's 2 kinds (4 O at a mean 1.84 Å in the crystal) and site 2 of Ga's 2 kinds (6 O at a mean 2.00 Å in the crystal). Its own record has further notes. r²SCAN's rests on an extended curve.", "HSE06": 0.0, "DD-r²SCAN": 0.09, "r²SCAN": 0.07}, {"member": "Fe_Ga–Ge_Ga", "note": "It lies on site 1 of Ga's 2 kinds (4 O at a mean 1.84 Å in the crystal) and site 2 of Ga's 2 kinds (6 O at a mean 2.00 Å in the crystal). Its own record has further notes."}, {"member": "Ge_Ga–Zn_Ga", "note": "It lies on site 1 of Ga's 2 kinds (4 O at a mean 1.84 Å in the crystal) and site 1 of Ga's 2 kinds (4 O at a mean 1.84 Å in the crystal). Its own record has further notes. HSE06's, DD-r²SCAN's and HISS's rest on an extended curve."}]}, {"quantity": "the classical barrier to capturing a hole, in eV, where the level is in the gap and the curves give one under 2.5", "methods_and_checks": ["DFT, in supercells of 120 to 224 sites, with the screened hybrid HSE06, r²SCAN with 1/ε∞ of exact exchange (DD-r²SCAN), the middle-range hybrid HISS and plain r²SCAN. Each has its own band edges and its own curves, along the line between the two charges' minima. A small v is a vacancy. These missed their lab check: half of 16 in HSE06 were 0.12 to 2.3 eV where the measured activation energy is under 0.09, so a high one doesn't show that the real capture is slow."], "members": [{"member": "Ge_Ga–v_O", "note": "It lies on site 1 of Ga's 2 kinds (4 O at a mean 1.84 Å in the crystal) and site 1 of O's 3 kinds (3 Ga at a mean 1.91 Å in the crystal). +2 is never the stable charge if another defect of the same atoms counts at +3. Its own record has further notes.", "HSE06": 0.03, "r²SCAN": 0.03}, {"member": "C_O–Ge_Ga", "note": "It lies on site 1 of Ga's 2 kinds (4 O at a mean 1.84 Å in the crystal) and site 3 of O's 3 kinds (3 Ga at a mean 1.87 Å in the crystal). +2 is never the stable charge. Its own record has further notes. r²SCAN's rests on an extended curve.", "HSE06": 0.0, "HISS": 0.09, "r²SCAN": 0.07}, {"member": "Ge_Ga–N_O", "note": "It lies on site 1 of Ga's 2 kinds (4 O at a mean 1.84 Å in the crystal) and site 3 of O's 3 kinds (3 Ga at a mean 1.87 Å in the crystal). Its own record has further notes."}, {"member": "F_O–Ge_Ga", "note": "It lies on site 1 of Ga's 2 kinds (4 O at a mean 1.84 Å in the crystal) and site 1 of O's 3 kinds (3 Ga at a mean 1.91 Å in the crystal). +1 is never the stable charge. Its own record has further notes."}, {"member": "Ge_Ga–S_O", "note": "It lies on site 1 of O's 3 kinds (3 Ga at a mean 1.91 Å in the crystal) and site 2 of Ga's 2 kinds (6 O at a mean 2.00 Å in the crystal). +2 is never the stable charge. Its own record has further notes. DD-r²SCAN's rests on an extended curve.", "HSE06": 0.03, "DD-r²SCAN": 0.02}, {"member": "Ge_Ga–Ti_Ga", "note": "It lies on site 1 of Ga's 2 kinds (4 O at a mean 1.84 Å in the crystal) and site 2 of Ga's 2 kinds (6 O at a mean 2.00 Å in the crystal). Its own record has further notes."}, {"member": "Fe_Ga–Ge_Ga", "note": "It lies on site 1 of Ga's 2 kinds (4 O at a mean 1.84 Å in the crystal) and site 2 of Ga's 2 kinds (6 O at a mean 2.00 Å in the crystal). Its own record has further notes.", "DD-r²SCAN": 0.03, "HISS": 0.08}, {"member": "Ge_Ga–Zn_Ga", "note": "It lies on site 1 of Ga's 2 kinds (4 O at a mean 1.84 Å in the crystal) and site 1 of Ga's 2 kinds (4 O at a mean 1.84 Å in the crystal). Its own record has further notes.", "DD-r²SCAN": 0.01, "HISS": 0.04}]}]}